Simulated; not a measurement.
{"formula": "Cu2ZnSiS4", "space_group": "Pmn2_1", "property": "point defect", "of": {"defect": "Tm on Cu's site"}, "method": {"name": "HSE06 supercell at one k-point, with the atoms held where r²SCAN left them after a search in PBEsol, and corrected for its size, with the 4f electrons of Tm held in the core, as many as Tm³⁺ has", "program": "VASP 6.6.1, with our DFT code for the band gap and the permittivities, and pydefect 0.10.1 for the correction", "known_error": "This sort of defect wasn't checked systematically, but donors' levels deeper than 0.1 eV were 0.3 eV from measured ones on average, and anion vacancies' 0.5 eV; any level at which the 4f shell of Tm gains or loses an electron is missing, and so is any charge that needs one."}, "notes": ["Charges from +2 to −2 were calculated, in a supercell of 64 atoms whose images lie 11.5 Å apart. There, at one mean-value k-point, away from Γ, VASP relaxed 17 defect structures with PBEsol, and then, with r²SCAN, the best at each charge that the defect held. A relaxation stops, often at its first step in the second functional, once it is predicted to gain under 4 meV more in the first or 8 meV in the second, and that gain is counted. One that runs out of steps may have up to 50 meV left. The size correction (after Kumagai and Oba) uses a static permittivity of 8.2 to 9.2 by axis.", "Only the nearest neighbours are listed, so longer bonds may be left out.", "The remaining notes are on the crystal's structure and ground state.", "r²SCAN puts Cu's and Ag's filled d levels too high, so such a compound's gap is typically 0.6 to 1.1 eV too narrow, and can close."], "caution": "Some of these results are doubtful; see the notes after them.", "values": {"host_band_gap_eV": 2.67, "stable_charges": [2, 0, -2], "transition_levels": [{"charges": "+2/0", "above_valence_band_eV": 1.54, "below_conduction_band_eV": 1.13}, {"charges": "0/-2", "above_valence_band_eV": 2.53, "below_conduction_band_eV": 0.13}]}, "structure": {"cell": {"a": 7.311, "b": 6.41, "c": 6.116}, "sites": [["Cu", "4b", 0.248, 0.1717, 0], ["Zn", "2a", 0, 0.3483, 0.4908], ["Si", "2a", 0, 0.6702, 0.9897], ["S", "2a", 0, 0.3553, 0.8738], ["S", "2a", 0, 0.6804, 0.3405], ["S", "4b", 0.2371, 0.8341, 0.8712]], "relaxed_in": "r²SCAN", "starting_structure": "a measured one from the Crystallography Open Database"}, "ground_state": {"method": "r²SCAN", "program": "our DFT code", "energy_above_hull_meV_per_atom": 0, "magnetic_order": "none"}, "notes_on_the_results": {"notes": ["VASP then ran HSE06 on five of the defect's structures and on the perfect cell, with the atoms held. Those are the states that were stable in r²SCAN or might become so, and the hybrid hasn't tested any other charge. The valence-band top is the perfect cell's highest level, moved by r²SCAN's step from its k-point to the true top, and the gap of 2.7 eV is HSE06's by our DFT code.", "As the Fermi level rises through the gap, the defect's charge goes from +2 to 0, then −2. (+2/0) lies 1.54 eV above the valence-band top and 1.13 eV below the conduction-band bottom. It takes more than one electron at once (negative U), and there the charge +1 lies 0.18 eV higher. (0/−2) lies 2.53 eV above the valence-band top and 0.13 eV below the conduction-band bottom. It takes more than one electron at once (negative U), and there the charge −1 lies 0.13 eV higher.", "Counting from the valence-band top, the study from r²SCAN's energies, in the same gap, has (+2/0) at 1.59 eV; (0/−2) at 2.54 eV.", "At a charge of +2, it has 4 S at 2.51 to 2.56 Å, where Cu had 4 S at 2.27 to 2.30 Å. At a charge of 0, it has 4 S at 2.42 to 2.72 Å and 1 Si at 2.77 Å, where Cu had 4 S at 2.27 to 2.30 Å, and lies 0.6 Å off the site, and one S atom has moved 0.8 Å away from the defect's site. At a charge of −2, it has 4 S at 2.51 to 2.71 Å and 2 Si at 2.96 Å, where Cu had 4 S at 2.27 to 2.30 Å, and lies 0.5 Å off the site, and 2 S atoms have moved 0.7 to 0.8 Å off their sites.", "The 4f electrons of Tm are held in the core, so any band edge, level or trapping that they would bring is left out. That near the conduction-band bottom, and at so high a charge, (0/−2) may not lie in the gap at all, given the error of the correction for the cell's size.", "HSE06 often makes so wide a gap too narrow, by a few tenths of an eV or, in the widest, by over 2 eV, so levels may lie further from one edge or both than is given, and one just inside the true gap may be missed.", "Another form of this crystal is 2 meV per atom lower, so this one may be unstable to a distortion that this supercell can't hold."]}, "run_times": {"this_property": ["Our DFT code, r²SCAN single point (16 atoms, 36 k-points): 14 s on 4 vCPUs (AMD EPYC).", "Our DFT code, HSE06 single point with band energies (16 atoms, 36 k-points, bands at 1 k-point): 91 s on 16 vCPUs (AMD EPYC).", "Our DFT code, r²SCAN single point with band energies (16 atoms, 64 k-points, bands at 4 k-points): 20 s on 4 vCPUs (AMD EPYC).", "Our DFT code, r²SCAN DFPT Γ-point phonons, permittivity and Born charges with their ground state (16 atoms, 54 k-points, 54-point k-mesh for the density and further k-points of its own for the field's response): 68 s on 16 vCPUs (AMD EPYC).", "pydefect, finite-size charge corrections, 20 runs: 2 to 3 s each on 4 vCPUs (AMD EPYC), summing to 44 s.", "Its runs, timed or not, include those on the perfect crystal, and the semilocal search for the defect's structures."]}}